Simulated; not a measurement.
{"formula": "Ba2ZnRhO6", "space_group": "Fm-3m", "property": "magnetocrystalline anisotropy and orbital moments", "method": {"name": "r²SCAN with spin–orbit coupling, in the projected form, by second variation", "program": "dft", "known_error": "Our tests hardly cover such a crystal, and so don't give its error. r²SCAN has no unique form for spins that can tilt. On 60 random magnets with small cells, in the DFT code but with older PAW data and coarser k-meshes, the spin–orbit part in its multicollinear form, which we trust less, differed from the projected form's by a median of 21%, and had the other sign for 6. In the projected form, second variation came within 10% of self-consistent runs for 56 of the 58 of those that had both."}, "notes": ["These values belong to the calculated collinear order, which may well not be the real one, and another order would have others.", "With 4d and 5d ions we have set three insulators against measurements, whose sizes are uncertain by a factor of two or three. For SrRu₂O₆ and NaOsO₃ r²SCAN gave the measured easy axis, but a smaller size, by up to about five times, or fifteen with canting left out. For (NH₄)₂ReF₆, with rubidium standing in for its ammonium, it gave about twice the size that a powder's susceptibility suggests, and the other sign.", "The anisotropy is for 0 K, and includes the dipolar energy. We haven't tested the orbital moments against measurements.", "The remaining notes are on the crystal's structure and ground state.", "r²SCAN can choose the wrong magnetic order, or give one to a crystal that really has none."], "caution": "Some of these results are doubtful; see the notes after them.", "values": {"anisotropy_constant_MJ_per_m3": 0.42, "anisotropy_energy_meV_per_magnetic_atom": 0.35, "easy_axis": "c", "direction_is_clear_of_the_known_error": null, "orbital_moments_μB": {"spins along c": {"Rh": 0.013, "O": 0.006}, "spins along a": {"Rh": 0.014, "O": 0.006}}}, "structure": {"cell": {"a": 8.07}, "sites": [["Ba", "8c", 0.25, 0.25, 0.25], ["Zn", "4a", 0, 0, 0], ["Rh", "4b", 0.5, 0.5, 0.5], ["O", "24e", 0.2595, 0, 0]], "relaxed_in": "r²SCAN", "starting_structure": "a calculated one from the Alexandria database"}, "ground_state": {"method": "r²SCAN", "program": "dft", "energy_above_hull_meV_per_atom": 0, "magnetic_order": "antiferromagnetic"}, "notes_on_the_results": {"notes": ["In the calculated order, spins are opposed in 2/3 of the Rh–Rh pairs at 5.71 Å and in none at 8.07 Å. The real crystal's pattern can be another.", "These values may be far off, even in sign, since it is an insulator whose Rh has a d orbital of the minority spin that is 57% full.", "Spin–orbit coupling is added to the collinear state by second variation. In r²SCAN the spin moments within atomic spheres are Rh ±1.21, O ±0.19 μB. Without spin–orbit coupling, and on a rough k-mesh, the gap is about 0.5 eV.", "The easy axis comes out as c. Spins at right angles to it, along a, cost 0.348 meV per magnetic atom more, so K = 0.42 MJ/m³. In our tests on insulators semilocal functionals have missed by as much as this K, so which direction is easiest is in some doubt. The order has less symmetry than the crystal, and this is for the domain whose spins are reversed by the shortest step along [011] and kept by that along [110].", "In meV per magnetic atom, the energy along a less that along c is made of +0.360 from spin–orbit coupling in second variation and −0.011 from the dipolar fields between the atoms (without a sample's shape). Half the change in each element's spin–orbit energy is Ba +0.129, Zn −0.002, Rh +0.198, O +0.016. That splits what two elements cause together equally between them, and would add up to the first part if second order were exact.", "Orbital moments are means over a site's atoms, projected on orthogonalised (Löwdin) atomic orbitals, in second variation, and positive where parallel to the atom's spin.", "The dipolar part is summed over the spin density of the run without spin–orbit coupling. It leaves out each atom's field on itself, taking an atom to be all the points that lie nearest to it.", "In its projected form, r²SCAN sees the spin density only along the direction that is being tested, so a tilt of the spins away from that direction has no exchange field.", "The finest k-mesh has 512 points, with a smearing of 0.05 eV. The directions are compared by their free energies at that smearing. The PAW data and the cutoff, of 594 eV, are the defaults of the DFT code.", "The remaining notes are on the crystal's structure and ground state.", "Without a U, the gap in r²SCAN of a compound with moments on an open d shell can be several times too narrow.", "The ground state leaves out spin–orbit coupling, which is strong on Rh, and can change or remove the moments, and with them the order and any gap."]}, "run_times": {"this_property": ["r²SCAN single point (20 atoms, 64 k-points, spin-polarised): 39 s on 4 vCPUs (Intel Xeon).", "NumPy and SciPy, dipolar sum over the spin density: 24 s on 4 vCPUs (Intel Xeon).", "r²SCAN single point with force-theorem magnetic anisotropy, continued from the converged state, 2 runs (20 atoms, 64 k-points, spin-polarised): 3.1 min and 7.6 min (512-point k-mesh for the non-self-consistent bands) on 4 vCPUs (Intel Xeon).", "Together these used 47 vCPU-minutes."]}}